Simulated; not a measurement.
{"material": "amorphous Y₀.₈Si₀.₂O₁.₆ on monolayer WSe₂", "family": "amorphous insulators on monolayer channels", "design": {"channel": "WSe2", "host": "Y", "guest": "Si", "share": 0.2, "nitrogen": 0}, "what": "one periodic stack of amorphous Y₀.₈Si₀.₂O₁.₆ and monolayer WSe₂, with two interfaces", "formula": "W12Y36H8O76Se24Si9", "method": "A stack is periodic, with one perfect trigonal prismatic sheet of 12 formula units between the two faces of a film of the insulator. The film was melted and quenched alone by the learned potential PET-MAD, with every mass set to 25 u, and four hydrogens on each face, which extra anions balance (two H₂O in an oxide). Restraints kept it within 21 Å, the anions apart, and each hydrogen on an anion near its face. That potential, with D3's dispersion, laid the sheet on the film and set the stack's height. Then r²SCAN+rVV10 relaxed its atoms for up to about eight steps at Γ, and r²SCAN at one other k-point lined up the sheet and the film's middle by the potentials at their atoms. The insulator's edges are medians over 6 cells of the glass alone, which PET-MAD quenched and r²SCAN relaxed. They are from PBE0 with 1/ε∞ of exact exchange, in one snapshot of PET-MAD's zero-point and 300 K vibrations. The sheet is cut from the 2H crystal, as r²SCAN+rVV10 relaxes that. Its edges are the free sheet's in HSE06, each moved as spin–orbit coupling moves r²SCAN's. The code is our DFT code, but for the crystal, the spin–orbit shifts and the glass's ε∞, which are VASP's.", "check_against_measurements": {"summary": "This method failed its check, against 20 barriers for holes by photoemission on MoS₂ and WS₂ of one or more layers. A change of insulator was 1.31 eV off (root mean square), where 0.5 was allowed and predicting no change gives 1.28. The values were 1.0 eV off, and the worst, one each of TiO₂ and ZnO, 2.5 eV. Three changes of channel on silica were 0.95 eV off, against 0.57. Six conduction edges by internal photoemission were from 0.4 eV too low to 1.4 eV too high. These figures are from before hydrogen was tethered to the anions in the melt. The channel's gap, which the barrier for electrons subtracts, is unchecked, as are the density, the permittivity and the bonds.", "properties": {}}, "caveats": ["The barriers rest on the dipoles of the film's faces, which the potential and the assumed amount of hydrogen set, and the standard errors leave that out. The potential feels no long-range field, and nothing keeps a film unpolarised. So a stack's barriers are for the film's middle, between faces whose own can differ by 2 eV. An insulator that is grown on a sheet may meet it quite differently, and its screening of the sheet's gap isn't included.", "A stack has a gap if r²SCAN gives it over 0.3 eV at its one k-point. The others are averaged in, and the mean is unsound if they are the majority.", "By our own rule, a cell is partly crystallised if its cations' strongest Bragg peak is over half a perfect crystal's. Glassy ones have 0.15 to 0.4 of it, and some lie between.", "The hybrid's gaps of these glasses can miss those of real films by about 2 eV either way. Silica's is 9.9 eV against a measured 8.9 (Afanas'ev and Stesmans, 2000).", "The quick quench leaves defects in some films, such as molecules of water, or silicon with under four anions."], "this_stack": {"electron_barrier_ev": 2.781, "hole_barrier_ev": 1.727, "r2scan_gap_at_one_k_point_ev": 2.183}, "mean_of_all_stacks": {"electron_barrier_ev": 2.664, "hole_barrier_ev": 1.844, "percent_with_a_gap": 100.0}, "partly_crystallised": false, "strongest_bragg_peak_of_the_cations": 0.238, "closest_pair_across_without_hydrogen": {"atoms": "Se–O", "angstrom": 2.99}, "hydrogens_on_no_anion": 0, "oxygens_with_two_or_more_hydrogens": 0, "silicons_with_under_four_anions": 0, "quench_ps": 14.1, "structure_from_learned_potential": {"lattice_angstrom": [[11.424, 0.0, 0.0], [-5.712, 9.894, 0.0], [0.0, 0.0, 24.909]], "sites_fractional": [["W", 0.1543, 0.7004, 0.0676], ["Se", 0.8203, 0.3683, 0.0022], ["Se", 0.8214, 0.368, 0.1358], ["W", 0.3224, 0.038, 0.0679], ["Se", 0.9862, 0.7003, 0.0024], ["Se", 0.99, 0.7017, 0.1353], ["W", 0.1549, 0.203, 0.069], ["Se", 0.8207, 0.8676, 0.0021], ["Se", 0.8197, 0.8663, 0.1353], ["W", 0.3215, 0.5351, 0.0685], ["Se", 0.9877, 0.2013, 0.002], ["Se", 0.9876, 0.2036, 0.1349], ["W", 0.4909, 0.8683, 0.0679], ["Se", 0.1548, 0.534, 0.0011], ["Se", 0.1547, 0.5361, 0.135], ["W", 0.4863, 0.3677, 0.0697], ["Se", 0.1535, 0.0362, 0.0022], ["Se", 0.1552, 0.0351, 0.1348], ["W", 0.6529, 0.7009, 0.0688], ["Se", 0.3211, 0.3678, 0.002], ["Se", 0.3203, 0.369, 0.1362], ["W", 0.821, 0.0344, 0.0691], ["Se", 0.4884, 0.7009, 0.0012], ["Se", 0.4868, 0.7015, 0.1354], ["W", 0.6545, 0.2017, 0.0688], ["Se", 0.3237, 0.8698, 0.0015], ["Se", 0.3225, 0.8694, 0.1325], ["W", 0.8207, 0.5343, 0.0694], ["Se", 0.4891, 0.2044, 0.0021], ["Se", 0.4879, 0.201, 0.1358], ["W", 0.9874, 0.8678, 0.0689], ["Se", 0.6524, 0.5337, 0.0034], ["Se", 0.6543, 0.5351, 0.1361], ["W", 0.988, 0.3696, 0.0683], ["Se", 0.6575, 0.0362, 0.0019], ["Se", 0.6543, 0.0345, 0.1354], ["Y", 0.8428, 0.3781, 0.4129], ["Y", 0.5992, 0.2955, 0.7417], ["O", 0.6049, 0.3531, 0.414], ["Y", 0.1991, 0.9766, 0.524], ["Y", 0.9177, 0.9289, 0.4208], ["Y", 0.4593, 0.1076, 0.4007], ["O", 0.5075, 0.9207, 0.5417], ["O", 0.7283, 0.936, 0.4376], ["O", 0.3614, 0.5142, 0.7268], ["O", 0.4638, 0.5837, 0.8506], ["O", 0.7003, 0.0742, 0.8243], ["Y", 0.9614, 0.4258, 0.6921], ["O", 0.6251, 0.8464, 0.3084], ["O", 0.5569, 0.6572, 0.657], ["O", 0.1239, 0.0696, 0.4055], ["Y", 0.6031, 0.9617, 0.7531], ["Y", 0.9265, 0.4797, 0.8416], ["O", 0.2664, 0.7615, 0.2545], ["Y", 0.3119, 0.5, 0.6315], ["Y", 0.5094, 0.0241, 0.6238], ["O", 0.1276, 0.7076, 0.5267], ["O", 0.8303, 0.3183, 0.5026], ["O", 0.1119, 0.5132, 0.626], ["O", 0.0712, 0.8624, 0.7577], ["O", 0.8921, 0.6114, 0.79], ["Y", 0.1855, 0.73, 0.6222], ["Si", 0.8337, 0.079, 0.674], ["O", 0.5278, 0.0889, 0.7178], ["O", 0.4927, 0.0198, 0.3248], ["Si", 0.6428, 0.4545, 0.4656], ["Y", 0.2948, 0.2798, 0.7394], ["Y", 0.6946, 0.5465, 0.6555], ["O", 0.6565, 0.5378, 0.3154], ["Y", 0.6043, 0.5206, 0.8299], ["O", 0.9085, 0.7084, 0.2789], ["O", 0.4657, 0.3376, 0.7926], ["Y", 0.9145, 0.6944, 0.5366], ["O", 0.1611, 0.5909, 0.8617], ["Si", 0.9688, 0.7004, 0.7393], ["O", 0.267, 0.3379, 0.4181], ["O", 0.9922, 0.386, 0.7763], ["O", 0.9099, 0.0027, 0.6472], ["O", 0.568, 0.1288, 0.8966], ["O", 0.1984, 0.672, 0.3569], ["O", 0.5369, 0.7517, 0.7553], ["O", 0.3607, 0.0556, 0.5856], ["O", 0.6741, 0.9779, 0.6583], ["Si", 0.8149, 0.6241, 0.331], ["Y", 0.7137, 0.841, 0.5959], ["Si", 0.7359, 0.3413, 0.5478], ["Y", 0.3183, 0.3775, 0.5048], ["O", 0.908, 0.2285, 0.6493], ["Y", 0.9789, 0.217, 0.2893], ["O", 0.355, 0.6696, 0.4852], ["O", 0.3506, 0.8568, 0.6718], ["O", 0.0795, 0.4439, 0.2888], ["O", 0.1981, 0.2774, 0.6521], ["Y", 0.4116, 0.7768, 0.3208], ["O", 0.4075, 0.5904, 0.365], ["O", 0.9537, 0.0354, 0.2381], ["O", 0.9296, 0.012, 0.8643], ["Y", 0.3443, 0.6342, 0.8067], ["O", 0.7748, 0.4244, 0.6936], ["O", 0.9888, 0.8757, 0.4926], ["Y", 0.5453, 0.7309, 0.4329], ["Y", 0.0426, 0.931, 0.6713], ["Y", 0.3736, 0.9633, 0.8727], ["O", 0.8887, 0.0194, 0.342], ["O", 0.8473, 0.4794, 0.5772], ["O", 0.7057, 0.3124, 0.8186], ["Y", 0.2385, 0.7468, 0.4407], ["Si", 0.4445, 0.7564, 0.5373], ["Y", 0.0991, 0.9928, 0.8292], ["O", 0.6129, 0.3621, 0.521], ["O", 0.1737, 0.2678, 0.3266], ["O", 0.3088, 0.0507, 0.8153], ["O", 0.4178, 0.4324, 0.5797], ["Y", 0.3544, 0.2293, 0.6168], ["Si", 0.219, 0.2072, 0.3763], ["O", 0.8841, 0.5376, 0.3512], ["O", 0.6625, 0.1509, 0.4235], ["Y", 0.4841, 0.4424, 0.3657], ["O", 0.0728, 0.6631, 0.7079], ["O", 0.6304, 0.5837, 0.7439], ["O", 0.88, 0.7229, 0.694], ["O", 0.0803, 0.8492, 0.6016], ["O", 0.7612, 0.1488, 0.276], ["O", 0.8342, 0.0728, 0.7384], ["Si", 0.5272, 0.6288, 0.7207], ["O", 0.3949, 0.8565, 0.804], ["O", 0.458, 0.8522, 0.4031], ["O", 0.8243, 0.7482, 0.369], ["O", 0.3583, 0.6926, 0.5904], ["O", 0.839, 0.0404, 0.5484], ["O", 0.8567, 0.2747, 0.8821], ["Y", 0.0361, 0.1863, 0.5845], ["Y", 0.3053, 0.9451, 0.7399], ["O", 0.2071, 0.1705, 0.5426], ["O", 0.9233, 0.2711, 0.3702], ["Y", 0.7027, 0.0721, 0.5002], ["O", 0.665, 0.1988, 0.5778], ["O", 0.1489, 0.3769, 0.5415], ["Y", 0.813, 0.8557, 0.288], ["O", 0.7739, 0.6972, 0.5907], ["O", 0.1207, 0.1762, 0.7918], ["Y", 0.0616, 0.6198, 0.2895], ["O", 0.4986, 0.3498, 0.6777], ["O", 0.5799, 0.7466, 0.5268], ["O", 0.778, 0.5396, 0.8859], ["O", 0.8027, 0.5576, 0.4667], ["O", 0.363, 0.2165, 0.3594], ["O", 0.5413, 0.5163, 0.4558], ["O", 0.2519, 0.0841, 0.6951], ["O", 0.0692, 0.5039, 0.4423], ["Y", 0.7087, 0.0411, 0.3601], ["Y", 0.9369, 0.1859, 0.8125], ["Y", 0.1622, 0.4511, 0.3723], ["O", 0.1522, 0.8845, 0.8927], ["Y", 0.0444, 0.4851, 0.5303], ["O", 0.3039, 0.9634, 0.4528], ["Si", 0.6998, 0.196, 0.8591], ["H", 0.7095, 0.0922, 0.2465], ["H", 0.0213, 0.0371, 0.2146], ["H", 0.5097, 0.0719, 0.2924], ["H", 0.2904, 0.801, 0.2192], ["H", 0.8583, 0.9643, 0.8898], ["H", 0.1786, 0.585, 0.8993], ["H", 0.7578, 0.5219, 0.9235], ["H", 0.0919, 0.817, 0.9178]]}, "structure_after_r2scan": {"lattice_angstrom": [[11.424, 0.0, 0.0], [-5.712, 9.894, 0.0], [0.0, 0.0, 24.909]], "sites_fractional": [["W", 0.1529, 0.7209, 0.0691], ["Se", 0.8194, 0.3876, 0.003], ["Se", 0.8198, 0.3879, 0.1373], ["W", 0.3213, 0.0574, 0.0689], ["Se", 0.9846, 0.7199, 0.0029], ["Se", 0.9877, 0.721, 0.137], ["W", 0.1529, 0.2223, 0.0706], ["Se", 0.8196, 0.8881, 0.0032], ["Se", 0.8181, 0.8849, 0.1368], ["W", 0.3202, 0.5552, 0.07], ["Se", 0.9865, 0.221, 0.0031], ["Se", 0.9868, 0.2232, 0.1378], ["W", 0.4895, 0.8881, 0.0697], ["Se", 0.1531, 0.5536, 0.0027], ["Se", 0.1528, 0.5554, 0.1368], ["W", 0.4864, 0.388, 0.0705], ["Se", 0.1525, 0.0567, 0.003], ["Se", 0.1548, 0.0548, 0.1364], ["W", 0.6517, 0.72, 0.0698], ["Se", 0.3197, 0.3879, 0.0032], ["Se", 0.3201, 0.389, 0.1376], ["W", 0.8212, 0.0551, 0.0709], ["Se", 0.4865, 0.7206, 0.0023], ["Se", 0.4865, 0.7212, 0.1374], ["W", 0.6532, 0.221, 0.07], ["Se", 0.3233, 0.8893, 0.0028], ["Se", 0.3211, 0.8899, 0.1347], ["W", 0.8193, 0.5542, 0.0702], ["Se", 0.4884, 0.2239, 0.0025], ["Se", 0.4866, 0.2212, 0.1371], ["W", 0.9868, 0.8876, 0.07], ["Se", 0.6523, 0.554, 0.0031], ["Se", 0.6532, 0.5547, 0.1375], ["W", 0.9863, 0.3877, 0.0699], ["Se", 0.6567, 0.0555, 0.0033], ["Se", 0.6535, 0.0545, 0.1374], ["Y", 0.8435, 0.3715, 0.4127], ["Y", 0.5981, 0.2894, 0.7421], ["O", 0.6076, 0.3467, 0.4135], ["Y", 0.1993, 0.9705, 0.5227], ["Y", 0.918, 0.9223, 0.421], ["Y", 0.4606, 0.098, 0.3995], ["O", 0.5105, 0.9149, 0.5416], ["O", 0.7286, 0.9295, 0.437], ["O", 0.3553, 0.5089, 0.7236], ["O", 0.4469, 0.5788, 0.8475], ["O", 0.705, 0.0514, 0.8311], ["Y", 0.9603, 0.4224, 0.6914], ["O", 0.6284, 0.8403, 0.3074], ["O", 0.5535, 0.6542, 0.6547], ["O", 0.1252, 0.0625, 0.4061], ["Y", 0.6055, 0.9606, 0.7554], ["Y", 0.9184, 0.4686, 0.8391], ["O", 0.2672, 0.7556, 0.2538], ["Y", 0.3064, 0.4914, 0.6285], ["Y", 0.509, 0.0166, 0.624], ["O", 0.1282, 0.7021, 0.5261], ["O", 0.8317, 0.3104, 0.5029], ["O", 0.1101, 0.5099, 0.626], ["O", 0.0737, 0.8607, 0.7586], ["O", 0.8906, 0.6123, 0.7924], ["Y", 0.1853, 0.7262, 0.6214], ["Si", 0.8344, 0.0765, 0.6736], ["O", 0.5284, 0.083, 0.7174], ["O", 0.496, 0.0127, 0.323], ["Si", 0.6453, 0.4482, 0.4651], ["Y", 0.2973, 0.278, 0.7369], ["Y", 0.6932, 0.545, 0.6574], ["O", 0.6584, 0.5287, 0.3148], ["Y", 0.5941, 0.5241, 0.8284], ["O", 0.9107, 0.7038, 0.2788], ["O", 0.4686, 0.3381, 0.7922], ["Y", 0.9146, 0.6883, 0.5375], ["O", 0.1513, 0.5906, 0.86], ["Si", 0.9688, 0.6985, 0.741], ["O", 0.2683, 0.3311, 0.418], ["O", 0.9993, 0.3868, 0.7755], ["O", 0.9113, 0.9999, 0.6474], ["O", 0.5731, 0.1274, 0.8974], ["O", 0.2009, 0.6636, 0.3569], ["O", 0.525, 0.7488, 0.752], ["O", 0.3594, 0.0469, 0.5848], ["O", 0.6752, 0.9735, 0.6582], ["Si", 0.8162, 0.6183, 0.3306], ["Y", 0.7135, 0.8361, 0.5958], ["Si", 0.7373, 0.3348, 0.5479], ["Y", 0.3205, 0.3738, 0.5045], ["O", 0.9091, 0.2255, 0.6481], ["Y", 0.9812, 0.2128, 0.2895], ["O", 0.3571, 0.6647, 0.4842], ["O", 0.3477, 0.8513, 0.6714], ["O", 0.0824, 0.4391, 0.2888], ["O", 0.1986, 0.2694, 0.6504], ["Y", 0.4139, 0.7683, 0.3199], ["O", 0.4104, 0.5843, 0.365], ["O", 0.9602, 0.0335, 0.2366], ["O", 0.9407, 0.0165, 0.8657], ["Y", 0.3292, 0.6294, 0.8029], ["O", 0.7751, 0.4247, 0.6959], ["O", 0.988, 0.8675, 0.4922], ["Y", 0.5467, 0.7244, 0.4325], ["Y", 0.0434, 0.9267, 0.6711], ["Y", 0.3775, 0.9652, 0.8719], ["O", 0.8916, 0.014, 0.3422], ["O", 0.8494, 0.4732, 0.5773], ["O", 0.7116, 0.2822, 0.8121], ["Y", 0.2396, 0.7407, 0.4402], ["Si", 0.4459, 0.7505, 0.5368], ["Y", 0.1055, 0.9958, 0.8287], ["O", 0.6149, 0.3554, 0.5204], ["O", 0.1745, 0.2596, 0.3267], ["O", 0.3152, 0.0537, 0.8144], ["O", 0.42, 0.4263, 0.5789], ["Y", 0.3567, 0.224, 0.6155], ["Si", 0.2205, 0.1999, 0.3765], ["O", 0.8868, 0.533, 0.3513], ["O", 0.6643, 0.1446, 0.4226], ["Y", 0.4861, 0.4349, 0.3652], ["O", 0.0706, 0.6588, 0.7093], ["O", 0.6244, 0.5853, 0.7427], ["O", 0.88, 0.7219, 0.6959], ["O", 0.0792, 0.8441, 0.601], ["O", 0.7628, 0.1378, 0.2745], ["O", 0.8345, 0.0751, 0.7382], ["Si", 0.5197, 0.6271, 0.7181], ["O", 0.3929, 0.8551, 0.8038], ["O", 0.4602, 0.8469, 0.4017], ["O", 0.8235, 0.7415, 0.3687], ["O", 0.3563, 0.6871, 0.5892], ["O", 0.8402, 0.0346, 0.5475], ["O", 0.8608, 0.27, 0.8832], ["Y", 0.0373, 0.1797, 0.5835], ["Y", 0.3058, 0.9412, 0.7394], ["O", 0.2081, 0.1656, 0.5411], ["O", 0.9248, 0.2648, 0.3696], ["Y", 0.7032, 0.0661, 0.4997], ["O", 0.6643, 0.1929, 0.5784], ["O", 0.1562, 0.3773, 0.5445], ["Y", 0.8178, 0.8527, 0.2878], ["O", 0.7757, 0.6934, 0.592], ["O", 0.1237, 0.1743, 0.7896], ["Y", 0.0638, 0.6144, 0.2903], ["O", 0.4973, 0.3447, 0.6778], ["O", 0.5805, 0.739, 0.5265], ["O", 0.7451, 0.4979, 0.8831], ["O", 0.8055, 0.5507, 0.4666], ["O", 0.3644, 0.209, 0.3597], ["O", 0.5436, 0.5102, 0.4553], ["O", 0.2534, 0.0801, 0.6945], ["O", 0.0701, 0.4957, 0.4423], ["Y", 0.7102, 0.0335, 0.3596], ["Y", 0.9431, 0.1848, 0.8115], ["Y", 0.1637, 0.4441, 0.3723], ["O", 0.1622, 0.8974, 0.8953], ["Y", 0.0458, 0.4798, 0.5301], ["O", 0.3058, 0.9563, 0.452], ["Si", 0.7051, 0.1802, 0.86], ["H", 0.7104, 0.0759, 0.2465], ["H", 0.0422, 0.0385, 0.2239], ["H", 0.5201, 0.0666, 0.2908], ["H", 0.2915, 0.8211, 0.2256], ["H", 0.8644, 0.9736, 0.8894], ["H", 0.1711, 0.5857, 0.8973], ["H", 0.6988, 0.4277, 0.9095], ["H", 0.1003, 0.8293, 0.9198]]}, "definitions": "The barrier for holes is the channel's valence edge less the insulator's, and that for electrons is the insulator's conduction edge less the channel's. By our own rule, the glass's valence edge passes over one filled level for every 20 anions, which in oxides usually puts it 0.2 to 0.7 eV under the highest, and with nitrogen can put it further. Its conduction edge passes over up to as many empty levels that are spread over fewer than ten atoms.", "run_times": ["r²SCAN and HSE06 on the channel in our DFT code, 2 runs (3 to 12 atoms): 24 to 45 s each on 16 vCPUs (AMD EPYC, Intel Xeon).", "melt, quench and vibrations of the glass with PET-MAD, 6 runs (104 atoms): 2,905 to 3,006 s each on 4 vCPUs (AMD EPYC).", "r²SCAN relaxation of the glass in our DFT code, 6 runs (104 atoms): 149 to 583 s each on 16 vCPUs (AMD EPYC, Intel Xeon).", "levels of the glass in our DFT code, once with HSE06 and twice with dielectric-dependent PBE0, 6 runs (104 atoms): 224 to 432 s each on 16 vCPUs (AMD EPYC, Intel Xeon).", "melt and quench of the film with PET-MAD, 16 runs (129 atoms): 1,687 to 2,812 s each on 4 vCPUs (AMD EPYC).", "relaxation of the sheet on the film with PET-MAD and D3, 16 runs (165 atoms): 199 to 352 s each on 4 vCPUs (Intel Xeon).", "r²SCAN+rVV10 relaxation of the stack in our DFT code, 16 runs (165 atoms): 76 to 188 s each on 16 vCPUs (AMD EPYC)."]}